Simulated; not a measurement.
{"formula": "Ba3Cu2O4F2", "space_group": "I4/mmm", "property": "lattice thermal conductivity", "of": {"temperature_K": 300}, "method": {"name": "the phonons' Boltzmann equation with three-phonon, four-phonon and isotope scattering but none by spins, and wave-like tunnelling between branches, on forces from r²SCAN", "program": "The DFT code, phono3py 4.13 and FourPhonon 1.3, with our own scripts for the force constants", "known_error": "In our test of r²SCAN near 300 K on 44 crystals that are bonded in three dimensions, it lay typically 13% above single crystals' measured values and 50% above polycrystals', and one in ten was off by a factor of 2. None of those was a metal or a magnet, or held hydrogen."}, "notes": ["The crystal is taken as perfectly ordered, and any mixing of its elements on one kind of site, as in a solid solution, would usually lower the conductivity, and greatly if their masses differ widely.", "The conductivity is a mean over directions, for the perfect lattice as it is at 0 K, whether or not that survives to this temperature.", "The force constants were fitted to the forces in 42 randomly displaced supercells, without the long-range forces of Born charges, for which the crystal's gap in r²SCAN is too narrow.", "The strongest bonds set the cubic forces' share, which says little of a loosely held atom.", "The carriers' medians are weighted by the heat that each mode carries, and that of the free path needn't be the product of the other two. These medians follow whichever modes still carry the heat, so more scattering can raise them.", "The carriers' speed along a direction is only its part that way, and the figures that name no direction are of the mean.", "Branches are counted from the lowest at each wavevector.", "The phonons' mesh has 726 wavevectors, and a listed mode's share of the heat is that of all its equivalent wavevectors together. The modes nearest Γ also stand for the longer waves that the mesh misses, so their shares, and those of the lowest frequencies, depend on the mesh.", "Tunnelling between branches is in the conductivity, and is left out of the shares of the heat and of the medians.", "An element's sites are numbered in the order in which the structure lists them.", "The heat capacity and the diffusivity too are the vibrations' alone.", "Wavevectors q are in the reciprocal axes of the conventional cell.", "The remaining notes are on the crystal's structure and ground state.", "r²SCAN can choose the wrong magnetic order, or give one to a crystal that really has none."], "caution": "The crystal's structure or ground state is in some doubt; see the notes after the results.", "structure": {"cell": {"a": 3.941, "c": 22.139}, "sites": [["Ba", "2a", 0, 0, 0], ["Ba", "4e", 0, 0, 0.1705], ["Cu", "4e", 0, 0, 0.4136], ["O", "8g", 0, 0.5, 0.0874], ["F", "4e", 0, 0, 0.2945]], "relaxed_in": "r²SCAN", "starting_structure": "a calculated one from the Alexandria database"}, "values": {"conductivity_W_per_m_K": 3.6, "conductivity_by_axis_W_per_m_K": {"a": 4.5, "b": 4.5, "c": 1.8}, "isotopically_pure_conductivity_W_per_m_K": 3.6, "conductivity_in_100_nm_grains_W_per_m_K": 3.0, "conductivity_by_axis_within_one_100_nm_grain_W_per_m_K": {"a": 3.9, "b": 3.9, "c": 1.1}, "frequency_below_which_heat_is_carried_in_100_nm_grains_cm-1": {"50%": 92, "90%": 309}, "percent_of_heat_by_the_lowest_three_branches_in_100_nm_grains": 43, "lattice_thermal_diffusivity_mm2_per_s": 1.5, "isochoric_heat_capacity_MJ_per_m3_K": 2.37, "heat_carriers": {"median_free_path_nm": 7.3, "median_speed_km_per_s": 2.5, "median_lifetime_ps": 4.2, "percent_of_heat_capacity_that_carries_half_the_heat": 3.3}, "heat_carriers_along_the_best_direction": {"median_speed_km_per_s": 1.9, "median_lifetime_ps": 3.7, "percent_of_heat_capacity_that_carries_half_the_heat": 3.0}, "heat_carriers_along_the_worst_direction": {"median_speed_km_per_s": 2.1, "median_lifetime_ps": 16, "percent_of_heat_capacity_that_carries_half_the_heat": 0.08}, "frequency_below_which_heat_is_carried_cm-1": {"50%": 77, "90%": 284}, "percent_of_heat_by_frequency_cm-1": {"0 to 50": 34, "50 to 100": 28, "100 to 150": 8, "150 to 200": 10, "200 to 250": 8, "250 to 300": 4, "300 to 350": 2, "350 to 400": 3, "over 400": 4}, "percent_of_heat_by_branch": {"1": 18, "2": 17, "3": 16, "4": 5, "5": 5, "6": 2, "7 to 33": 37}, "modes_that_carry_the_most_heat": [{"branch": 3, "at": "q = (1/11, 0, 1/3)", "equivalent_wavevectors": 8, "frequency_cm-1": 44, "speed_km_per_s": 4.7, "lifetime_ps": 13, "percent_of_heat": 3.6}, {"branch": 3, "at": "q = (1/11, 0, 0)", "equivalent_wavevectors": 4, "frequency_cm-1": 40, "speed_km_per_s": 5.0, "lifetime_ps": 15, "percent_of_heat": 3.0}, {"branch": 3, "at": "q = (0, 0, 1/3)", "equivalent_wavevectors": 2, "frequency_cm-1": 24, "speed_km_per_s": 4.8, "lifetime_ps": 49, "percent_of_heat": 2.5}, {"branch": 1, "at": "q = (1/11, 0, 1/3)", "equivalent_wavevectors": 8, "frequency_cm-1": 25, "speed_km_per_s": 2.7, "lifetime_ps": 24, "percent_of_heat": 2.4}, {"branch": 1, "at": "q = (1/11, 0, 0)", "equivalent_wavevectors": 4, "frequency_cm-1": 18, "speed_km_per_s": 2.5, "lifetime_ps": 42, "percent_of_heat": 2.2}, {"branch": 2, "at": "q = (1/11, 0, 1/3)", "equivalent_wavevectors": 8, "frequency_cm-1": 27, "speed_km_per_s": 3.0, "lifetime_ps": 18, "percent_of_heat": 2.1}, {"branch": 1, "at": "q = (0, 0, 1/3)", "equivalent_wavevectors": 2, "frequency_cm-1": 11, "speed_km_per_s": 2.2, "lifetime_ps": 160, "percent_of_heat": 1.7}, {"branch": 2, "at": "q = (0, 0, 1/3)", "equivalent_wavevectors": 2, "frequency_cm-1": 11, "speed_km_per_s": 2.2, "lifetime_ps": 160, "percent_of_heat": 1.7}], "heat_capacity_weighted_anharmonic_linewidth_percent_of_frequency": 3.2, "cubic_forces_at_classical_thermal_displacements_percent_of_harmonic": 19, "four_phonon_percent_of_heat_carrying_phonons_scattering": 10, "tunnelling_percent_of_conductivity": 7}, "ground_state": {"method": "r²SCAN", "program": "dft", "energy_above_hull_meV_per_atom": 24, "magnetic_order": "antiferromagnetic"}, "notes_on_the_results": {"notes": ["The forces are those of the antiferromagnetic state that was calculated, at 0 K. Its spins then have less symmetry than the crystal, so the fit averages the force constants over their domains, and misses the harmonic forces by 1.9%. Heat that the spins carry is left out, and so is their scattering of phonons. That scattering would lower the lattice's part, above all where the spins are disordered. In our test at 300 K, MnF₂, MnO and MnTe, and NiO and Fe₂O₃ with a U, came out at 0.7 to 1.4 times their measured conductivities, but Cr₂O₃ at 3.4 times.", "The conductivity would be 14% higher without four-phonon scattering, and 1% lower in the relaxation-time approximation.", "Our own correction for the longest sound waves, which phono3py's mesh samples poorly, gives 8% of the conductivity.", "The grains' walls are taken to scatter every phonon. The conductivity in grains includes 0.25 W/(m K) of tunnelling, which was calculated again with the walls' scattering added to the modes' widths. The values by axis within one grain include tunnelling.", "Tunnelling isn't calculated again for the mean values without four-phonon scattering and with one isotope of each element, but is held at 0.25 W/(m K).", "By the fitted force constants, the lowest optical mode at Γ is 59 cm⁻¹, moving the atoms mostly perpendicular to c, with 73% of its kinetic energy on Ba (73% on Ba2) and 17% on Cu; and the lowest mode of the waves that double the cell, at the zone-boundary point q = (0, 0, 1), is 27 cm⁻¹, moving the atoms mostly perpendicular to c, with 65% of its kinetic energy on Ba (36% on Ba2 and 28% on Ba1), 22% on Cu and 11% on O. Under 40 cm⁻¹ the fit can be off by tens of cm⁻¹, and can hide a weak instability. A mode can be low because its atoms are heavy, so these shares needn't show which atom is held most loosely.", "A separate calculation of its harmonic spectrum, by frozen waves, found no imaginary mode at its own wavevectors.", "The remaining notes are on the crystal's structure and ground state.", "Without a U, the gap in r²SCAN of a compound with moments on an open d shell can be several times too narrow."]}, "run_times": {"this_property": ["Drawing of randomly displaced supercells: 1 s on 4 vCPUs (AMD EPYC).", "r²SCAN single point, 46 runs (spin-polarised): from 50 s (66 atoms, 16 k-points) to 4.2 min (110 atoms, 3×3×3 k-mesh) on 16 vCPUs, summing to 90 min.", "phono3py and FourPhonon, phonon Boltzmann transport with three-phonon scattering and randomly sampled four-phonon processes, after a fit of force constants to given forces (11 atoms, 726 three-phonon q-points): 3.8 min on 16 vCPUs (AMD EPYC).", "Together these used 25 vCPU-hours."]}}